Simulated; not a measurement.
{"formula": "Ti2Zn2GaAl", "space_group": "P-6m2", "property": "orbital make-up of the electronic states", "method": {"name": "r²SCAN, with Löwdin's projections of the states", "program": "our DFT code", "known_error": "In our tests on 61 crystals, our DFT code and VASP agreed within 0.05 eV on a centre and 1 point on a share nine times in ten, but another choice of orbitals often changes a share by 10 to 60% of itself, and typically moves a centre by 0.1 eV, or by 0.3 for an early metal's d and 0.7 for a metal's p."}, "notes": ["Our DFT code projects the states on free atoms' orbitals, made orthogonal by Löwdin's method, and our own script averages over energy, so counts and shares are approximate.", "A shell's centre is the mean energy of the middle 80% of its filled states, over all its element's atoms, and its marks are the means around their 10% and 90% points. Its count includes its share of the bonds, so a formally empty shell has one too.", "In our tests against measurement (in arXiv:1505.05245 and arXiv:2007.11150), r²SCAN put the d states of Zn and Cd 1.6 to 3.2 eV too high.", "Energies are from the Fermi level, and states are counted down to −17 eV. A shell may have gaps between its marks, so its centre is a mean and needn't be a level. Weight in a distant band can pull a mark far out, and the centre too.", "Densities of states are of both spins, and are converged to about 5%, except beside narrow peaks and in dips. Those at the Fermi level are averaged over about 0.1 eV, so beside a steep edge they take in its tail.", "The rest of the states lies in shells that aren't named, such as most elements' outer s, or in no orbital, as between the atoms. Most metals' empty p shells aren't projected on, so their neighbours' counts and shares take in part of that weight."], "values": {"filled_shells": {"Ti 3d": {"electrons_per_atom": 3.1, "centre_eV": -1.59, "lower_mark_eV": -5.0, "upper_mark_eV": -0.3}, "Zn 3d": {"electrons_per_atom": 9.9, "centre_eV": -7.8, "lower_mark_eV": -8.1, "upper_mark_eV": -7.5}, "Ga 4s": {"electrons_per_atom": 1.3, "centre_eV": -7.29, "lower_mark_eV": -9.6, "upper_mark_eV": -3.6}, "Ga 4p": {"electrons_per_atom": 3.1, "centre_eV": -3.29, "lower_mark_eV": -7.2, "upper_mark_eV": -1.1}, "Al 3p": {"electrons_per_atom": 3.0, "centre_eV": -3.17, "lower_mark_eV": -7.3, "upper_mark_eV": -1.0}}, "states_at_the_fermi_level_per_eV_per_atom": 0.35, "mean_states_per_eV_per_atom_in_ranges_from_the_fermi_level": {"−1.5 to 0 eV": 0.56, "−0.3 to 0 eV": 0.38, "0 to 0.3 eV": 0.34, "0 to 1.5 eV": 0.75}, "shares_at_the_fermi_level_percent": {"Ti 3d": 81, "Al 3p": 5, "Ga 4p": 3, "Zn 3d": 1, "the rest": 9}, "states_at_the_fermi_level_per_eV_per_atom_of_its_element": {"Ti 3d": 0.85, "Zn 3d": 0.013, "Ga 4s": 0.005, "Ga 4p": 0.069, "Al 3p": 0.094}}, "structure": {"cell": {"a": 4.231, "c": 5.879}, "sites": [["Ti", "2g", 0, 0, 0.2473], ["Zn", "1c", "1/3", "2/3", 0], ["Zn", "1f", "2/3", "1/3", 0.5], ["Ga", "1d", "1/3", "2/3", 0.5], ["Al", "1e", "2/3", "1/3", 0]], "relaxed_in": "r²SCAN", "starting_structure": "a calculated one from the Open Quantum Materials Database"}, "ground_state": {"method": "r²SCAN", "program": "our DFT code", "energy_above_hull_meV_per_atom": 43, "magnetic_order": "none"}, "notes_on_the_results": {"notes": ["Within 1.5 eV of the Fermi level the density of states, per eV and atom and averaged over about 0.1 eV, is highest (1.48) at +0.70 eV. It stays above half of that from +0.53 to +0.97 eV. Within 1.5 eV of the Fermi level it is lowest (0.32) at −0.05 eV."]}, "run_times": {"this_property": ["Our DFT code, r²SCAN single point with density of states (6 atoms, 600 k-points, 3,564-point k-mesh for the density of states): 34 s on 4 vCPUs (AMD EPYC)."]}}